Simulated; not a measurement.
{"formula": "Cu3Sn3S8", "space_group": "R-3m", "property": "core-level shift in X-ray photoemission", "of": {"line": "S 2p", "reference": "2H-TaS₂, in space group 194"}, "method": {"name": "r²SCAN without spin–orbit coupling, with a core electron lifted to the Fermi level on one atom in a supercell of 56 atoms, and the valence electrons relaxed (ΔSCF). Our own script subtracts the reference crystal's result", "program": "VASP 6.6.1", "known_error": "Our only tests on magnets were ten lines of Fe, Co, Ni, NiO, Co₃Sn₂S₂, CuBi₂O₄ and VN (to which r²SCAN gives moments), of which divalent Cu's lay 1.5 eV below the measured one, and the others from 0.7 below to 0.4 above, while in ionic oxides without moments most lines were about 1 eV too high."}, "notes": ["The sites of S are numbered as the structure lists them, and a value without a site is the mean over its atoms.", "A positive shift is a higher binding energy than the reference's. The initial-state part is from the level's depth in the ground state, and the screening part is positive where the hole is screened less well than in the reference. Satellites, vibrations and surfaces are left out.", "The level's depth is from the crystal's own cell, and the screening part from two runs of the supercell with the same settings, with the hole and without. There the hole's atom is a species of its own, and the others may have softer PAW files.", "The reference was calculated at its measured structure.", "The remaining notes are on the crystal's structure and ground state.", "r²SCAN can give a metal moments that are too large, or that the real one lacks, and can choose the wrong order."], "caution": "The crystal's structure or ground state is in some doubt; see the notes after the results.", "values": {"binding_energy_from_the_fermi_level_eV": 161.28, "binding_energy_shift_eV": 0.47, "initial_state_part_eV": 0.57, "screening_part_eV": -0.1, "binding_energy_from_the_fermi_level_by_site_eV": {"S1": 161.47, "S2": 161.22}, "binding_energy_shift_by_site_eV": {"S1": 0.66, "S2": 0.41}, "initial_state_part_by_site_eV": {"S1": 0.63, "S2": 0.55}, "screening_part_by_site_eV": {"S1": 0.03, "S2": -0.15}, "counted_from": "the Fermi level", "reference_counted_from": "the Fermi level"}, "structure": {"cell": {"a": 7.354, "c": 17.724}, "sites": [["Cu", "3a", 0, 0, 0], ["Cu", "6c", 0, 0, 0.3881], ["Sn", "9d", 0.5, 0, 0.5], ["S", "6c", 0, 0, 0.2516], ["S", "18h", 0.1583, 0.8417, 0.0821]], "relaxed_in": "r²SCAN", "starting_structure": "a calculated one from the Alexandria database"}, "ground_state": {"method": "r²SCAN", "program": "our DFT code", "energy_above_hull_meV_per_atom": 28, "magnetic_order": "ferromagnetic"}, "notes_on_the_results": {"notes": ["The spins were started in the crystal's ferromagnetic order. The reference, 2H-TaS₂, is calculated with no moments allowed, so any shift includes what the moments themselves do.", "The remaining notes are on the crystal's structure and ground state.", "The Cu ions lie on a symmetry axis and, by a rough count from the net moment, may have their d level partly filled. Uniform strains that split it led to no clearly lower state, but no run started from a Jahn–Teller distortion that alternates from ion to ion. So r²SCAN could have missed a gap that needs such a distortion, or an order of the orbitals or charges."]}, "run_times": {"this_property": ["VASP, r²SCAN ground state with its core levels, 2 runs: 26 s (6 atoms, 900 k-points) and 4.4 min (14 atoms, 7×7×7 k-mesh, spin-polarised) on 16 vCPUs.", "VASP, r²SCAN ΔSCF core-level binding energy from a ground state and a core-hole run, 3 runs: from 13 min (54 atoms, 48 k-points) to 27 min (56 atoms, 3×3×3 k-mesh, spin-polarised) on 16 vCPUs, summing to 57 min.", "Together these used 17 vCPU-hours.", "Its runs, timed or not, include those on its reference."]}}